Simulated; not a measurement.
{"reaction": "NbF5(CO) → NbF5 + CO", "what": "Loss of CO from carbonylpentafluoroniobium as a neutral molecule, in the gas", "ligands": {"CO": "carbonyl"}, "about": "Each species is calculated as one uncharged molecule in vacuum, in its lowest form found, whatever its form in a real solid, liquid or vapour. Molecules are chosen to fill series, and some have never been made.", "series": ["Loss of L from NbF5L as a neutral molecule, in the gas"], "method": {"program": "The DFT code, in Gaussian basis sets, with all electrons and scalar relativity (X2C).", "structures": "Shapes, conformers and spins were searched with the learned potential OrbMol-v2. The lowest few of each spin were then relaxed in PBE0-D3(BJ), which also gave the harmonic vibrations. That used x2c-TZVPPall on C and H, and the energies' basis on other atoms.", "energies": "Single points on those structures, each with a search for lower electronic states, in x2c-TZVPPall (quadruple zeta from K on) with added diffuse functions, and with no counterpoise correction. Open shells are unrestricted, and so is a singlet where that lowers it. Each species has the spin that is lowest in ωB97M-V, which is the main method. ωB97M(2) is a double hybrid.", "CCSD(T)": "On restricted Hartree–Fock orbitals, in x2c-TZVPPall, plus MP2's change on going to x2c-QZVPPall with added diffuse functions. Hf to Hg instead have cc-pwCVTZ-PP and cc-pwCVQZ-PP, with core potentials. The valence is correlated, with any shells just under it, and the rest is frozen. It isn't extrapolated to a complete basis.", "thermal_terms": "An ideal gas at 1 bar, of rigid rotors with PBE0-D3(BJ)'s unscaled harmonic vibrations. The entropy of modes under about 100 cm⁻¹ is damped by Grimme's formula. Only one conformer counts, so entropies and free energies of floppy molecules are rough. All the methods share these terms, and the spin–orbit shift.", "charges_and_bond_orders": "Intrinsic charges and spin populations come from the DFT code's own form of intrinsic atomic orbitals, and bond orders are Wiberg–Mayer indices in similar orbitals.", "spin_orbit_coupling": "Its shift is that of self-consistent two-component PBE0, in a triple-zeta basis with spin–orbit core potentials on heavy atoms. A light degenerate radical has its first-order lowering instead, and a free F, Cl or Br atom has its hydride's shift plus that lowering (an atom's from the DFT code's built-in PBE atom)."}, "check_against_measurements": "This reaction counts as unchecked, as the check had too few cases like it. On 25 measured binding enthalpies of neutral ligands (mostly CO on transition metals, and amines and ethers on group 13), ωB97M-V is off by a mean of 13 kJ/mol (12%), and misses the marks that were set beforehand.", "check_of_the_search": "Of 139 random reactions that were searched again, with 2.5 times the effort and other random starts, 0 of 263 species and 2 of 32 saddles came out over 4 kJ/mol lower. The largest fall in a barrier was 41 kJ/mol (13%). The reaction enthalpies moved by a mean of 0.1 kJ/mol (0.04%). That leaves out 1 whose repeat hadn't ended.", "products_less_reactants": {"enthalpy_at_298_K_kJ_per_mol": {"ωB97M-V": 30.2, "PBE0-D3(BJ)": 30.3, "r²SCAN-D4": 32.6, "ωB97M(2)": 34.5, "CCSD(T)": 33.4}, "agreement": "The 5 values agree on its sign. They span 4 kJ/mol, or 14% of ωB97M-V's.", "its_parts_kJ_per_mol": {"ωB97M-V electronic energy": 35.0, "spin–orbit shift": 0.0, "PBE0-D3(BJ) zero-point energy": -5.7, "heating to 298 K": 0.9}, "PBE0-D3(BJ)_entropy_at_298_K_J_per_mol_K": 137, "ωB97M-V_Gibbs_energy_at_1_bar_kJ_per_mol": {"298 K": -11, "500 K": -39, "700 K": -67}, "D3(BJ)_dispersion's_part_of_PBE0's_value_kJ_per_mol": 5.8}, "the_broken_bond_in_PBE0-D3(BJ)": {"ligand": "CO", "distances_Å": {"Nb–C": 2.541}, "bond_order": 0.26, "relaxed_force_constant_N_per_m": 40, "ligand's_intrinsic_charge_e": 0.14, "ligand's_Bader_charge_e": 0.07, "electronic_energy_to_part_the_unrelaxed_fragments_kJ_per_mol": 53, "their_relaxation_afterwards_kJ_per_mol": {"the rest": -17, "the ligand": 0}}, "ceilings_on_the_rate": {"method": "A rough ceiling, as no path was searched: the equilibrium constant, times the rate at which the two products would rejoin if every collision of hard spheres 5 Å across did so, and at most kT/h. A barrier to rejoining, a change of spin or the need to line up makes the real rate lower, perhaps by powers of ten. It's the forward rate alone, in the high-pressure limit, so a small molecule at a reactor's pressure can be far slower, and a surface far faster. The rates aren't checked against measurements, and an error of 10 kJ/mol changes one 8-fold at 300 °C. The methods share their entropies, whose error can be tenfold too, and isn't in the spread.", "200 °C": "In every method it's at the cap that kT/h sets, 10^13.0 per s, so the energies don't limit it.", "300 °C": "In every method it's at the cap that kT/h sets, 10^13.1 per s, so the energies don't limit it.", "400 °C": "In every method it's at the cap that kT/h sets, 10^13.1 per s, so the energies don't limit it."}, "species": [{"species": "NbF5(CO)", "name": "carbonylpentafluoroniobium", "formula": "CF5NbO", "spin": "singlet", "starts_relaxed": {"by the learned potential": 32, "by DFT, until clearly higher": 4}, "in_PBE0-D3(BJ)": {"bonds_to_the_centre": [{"ligand": "F", "count": 4, "distances_Å": {"Nb–F": 1.862}, "bond_order": 0.8, "relaxed_force_constant_N_per_m": 411, "ligand's_intrinsic_charge_e": -0.46}, {"ligand": "F", "count": 1, "distances_Å": {"Nb–F": 1.826}, "bond_order": 0.88, "relaxed_force_constant_N_per_m": 493, "ligand's_intrinsic_charge_e": -0.41}, {"ligand": "CO", "count": 1, "distances_Å": {"Nb–C": 2.541}, "bond_order": 0.26, "relaxed_force_constant_N_per_m": 40, "ligand's_intrinsic_charge_e": 0.14}], "angles_degrees": {"C–Nb–F": [78, 180], "F–Nb–F": [87, 88, 102, 156]}, "centre's_charge_e": {"intrinsic": 2.12, "Bader": 3.12}, "dipole_moment_D": 1.69, "highest_filled_level_eV": -11.63, "orbital_gap_eV": 8.66, "zero_point_energy_kJ_per_mol": 48.9, "entropy_at_298_K_J_per_mol_K": 404, "strongest_harmonic_infrared_bands_[cm⁻¹,km/mol]": [[228, 50], [244, 50], [693, 631], [737, 207], [2308, 72]], "atoms_Å": "Nb 0.000 0.000 0.000; F -1.362 -1.069 -0.684; F 1.076 -0.629 -1.383; F 1.113 1.490 0.078; F -1.326 1.051 0.777; F 0.584 -0.988 1.420; C -0.815 1.379 -1.973; O -1.175 1.989 -2.836"}}, {"species": "NbF5", "name": "niobium pentafluoride", "formula": "F5Nb", "spin": "singlet", "starts_relaxed": {"by the learned potential": 16, "by DFT, until clearly higher": 3}, "in_PBE0-D3(BJ)": {"bonds_to_the_centre": [{"ligand": "F", "count": 2, "distances_Å": {"Nb–F": 1.863}, "bond_order": 0.81, "relaxed_force_constant_N_per_m": 434, "ligand's_intrinsic_charge_e": -0.47}, {"ligand": "F", "count": 3, "distances_Å": {"Nb–F": 1.83}, "bond_order": 0.88, "relaxed_force_constant_N_per_m": 471, "ligand's_intrinsic_charge_e": -0.42}], "angles_degrees": {"F–Nb–F": [90, 120, 180]}, "centre's_charge_e": {"intrinsic": 2.21, "Bader": 3.12}, "dipole_moment_D": 0.01, "highest_filled_level_eV": -12.27, "orbital_gap_eV": 8.92, "zero_point_energy_kJ_per_mol": 29.9, "entropy_at_298_K_J_per_mol_K": 344, "strongest_harmonic_infrared_bands_[cm⁻¹,km/mol]": [[220, 48], [253, 23], [704, 383], [741, 467]], "atoms_Å": "Nb 0.000 0.000 0.000; F -0.650 0.677 1.609; F 0.649 -0.676 -1.610; F -0.356 -1.701 0.572; F 1.631 0.759 0.338; F -1.276 0.943 -0.912"}}, {"species": "CO", "name": "carbon monoxide", "formula": "CO", "smiles": "[C-]#[O+]", "spin": "singlet"}], "run_times": ["search over shapes, conformers and spins, with the learned potential OrbMol-v2, 3 runs (2 to 8 atoms): 11 to 56 s each on 4 vCPUs (AMD EPYC, Intel Xeon).", "PBE0-D3(BJ) relaxations and vibrations, in the DFT code, 3 runs (2 to 8 atoms): 6 to 302 s each on 4 vCPUs (AMD EPYC).", "single points in four functionals, with PBE0's charges and bond orders, in the DFT code, 3 runs (2 to 8 atoms): 9 to 64 s each on 4 vCPUs (AMD EPYC).", "PBE0 single points without and with spin–orbit coupling, in the DFT code, 3 runs (2 to 8 atoms): 3 to 14 s each on 4 vCPUs (AMD EPYC).", "CCSD(T) in a triple-zeta basis, and MP2 in a quadruple-zeta one, in the DFT code (8 atoms): 119 s on 16 vCPUs (AMD EPYC).", "CCSD(T) in a triple-zeta basis, and MP2 in a quadruple-zeta one, in the DFT code (6 atoms): 43 s on 8 vCPUs (AMD EPYC).", "CCSD(T) in a triple-zeta basis, and MP2 in a quadruple-zeta one, in the DFT code (2 atoms): 3 s on 4 vCPUs (AMD EPYC).", "PBE0-D3(BJ) single points of the two unrelaxed fragments, in the DFT code (6 atoms): 13 s on 4 vCPUs (AMD EPYC)."]}